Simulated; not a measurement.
{"property": "how strain changes a hop's barrier", "host": "diamond", "formula": "C", "defect": "an interstitial Zn", "symbol": "Zn_i", "method": "Plane-wave PAW DFT, in a supercell of 256 sites with one k-point away from Γ, Gaussian smearing of 0.01 eV and no symmetry, at 0 K and without vibrations, dispersion or spin–orbit coupling. The starts are the lowest form and the highest saddle of the lowest path for long-range travel that a search with elastic bands had found in r²SCAN, without strain and with an older build. r²SCAN relaxed the atoms to 0.005 eV/Å without strain, and to 0.01 at each strain of the series. The saddle, to twice those forces, came from a minimum-mode search that tested its curvature and order once but not its ends, and was mostly followed by relaxations across that mode and our own Newton steps along it. HSE06 and PBEsol each moved the atoms again, without strain. Each method has its own lattice and elastic constants, and its cutoff's middle is 450 eV in r²SCAN, 390 eV in HSE06 and 390 eV in PBEsol. Each relaxed cell was searched for lower electronic states. A strained one starts from the unstrained structure and magnetic order, so another form may come lower under strain. Dipoles come from the stress less the perfect supercell's, averaged over the defect's own symmetry. Charged formation energies have Kumagai and Oba's correction, with r²SCAN's static permittivity and its slope in the strain. Their dipoles take the band edge's own slope, in place of the program's estimated offset. A barrier is a plain difference of energies.", "known_error": "This kind missed its check against measurements. The main methods missed five measured migration volumes, all small, by 93% of their mean size on average. Only one was in a host with a gap, germanium, where r²SCAN has the right sign but over twice the size. No saddle's anisotropy was checked. A migration volume can depend on the supercell's size, mostly in oxides and Ge. In r²SCAN a larger supercell changed 13 of 77 migration volumes by over 10% and 0.5 Å³, with a median of 19% among those. Ten of them were among the 32 in oxides, and two among the five in Ge.", "definitions": "Strain and stress are positive in tension. The conventional cell's a lies along x and its b in the plane of x and y, and tensors are listed as xx, yy, zz, yz, xz and xy. The elastic dipole is minus the formation energy's slope in the strain, with the atoms' chemical potentials fixed. The relaxation volume is that energy's slope in the pressure, where 1 Å³ is 6.24 meV/GPa. It's the crystal's change of volume at a fixed number of sites. An atom's listed neighbours are only its nearest, and may leave out bonds that are over about a tenth longer. A charged defect's values depend on where its electrons go, and have the Fermi level tied to the valence band's top unless they name the conduction band. Where a strain splits either edge, dipoles and slopes take its mean. The barrier is the saddle's energy over the lowest form's, which needn't lie beside it, and leaves out the defect's formation. The migration dipole is the saddle's less the mean over the lowest form's orientations, and a positive migration volume means that pressure raises the barrier. Under biaxial strain the crystal is a film on the named plane with a free face, and under uniaxial stress a bar along the named direction with free sides, both by linear elasticity. Slopes are for the printed orientation under each equivalent plane or direction. The series takes at each sign the one that lowers the energy most, as if the defect could turn, and does so for the form and the saddle separately, so it gives the easiest copy of this hop, which needn't be enough for long-range travel. The barrier's slopes hold only while a strain splits the lowest form's orientations by less than kT.", "notes": ["This charge needn't be the stable one at a given Fermi level."], "host_crystal": {"space_group": "Fd-3m", "a_b_c_Å": {"r²SCAN": [3.56, 3.56, 3.56], "HSE06": [3.545, 3.545, 3.545], "PBEsol": [3.554, 3.554, 3.554]}, "volume_per_atom_Å3": {"r²SCAN": 5.64, "HSE06": 5.57, "PBEsol": 5.61}, "bulk_modulus_GPa": {"r²SCAN": 451, "HSE06": 471, "PBEsol": 451}, "elastic_constants_in_r²SCAN_GPa": {"C11": 1113, "C12": 120, "C44": 588}, "band_gap_eV": {"r²SCAN": 4.36, "HSE06": 5.33, "PBEsol": 4.03}, "gap_under_pressure_meV_per_GPa": {"r²SCAN": 5.1, "HSE06": 5.3, "PBEsol": 5.0}}, "lowest_form": {"charge": 2, "net_spin_μB": 0, "structure_in_r²SCAN": {"point_group_within_0.04_Å": "-43m", "in_words": "One Zn lies between the sites, with 4 C at 1.75 Å and 6 C at 1.94 Å.", "nearest_atoms_Å": ["Zn 0.00 0.00 0.00", "C -1.01 -1.01 1.01", "C 1.01 1.01 1.01", "C 1.01 -1.01 -1.01", "C -1.01 1.01 -1.01", "C 0.00 0.00 1.94", "C 0.00 0.00 -1.94", "C 0.00 -1.94 0.00", "C 1.94 0.00 0.00", "C -1.94 0.00 0.00", "C 0.00 1.94 0.00"]}, "Bader_charges_and_volumes_in_r²SCAN": "Zn +1.27 e and 5.3 Å³", "elastic_dipole_eV": {"r²SCAN": [45.9, 45.9, 45.9, 0.0, 0.0, 0.0], "HSE06": [46.5, 46.5, 46.5, 0.0, 0.0, 0.0], "PBEsol": [45.0, 45.0, 45.0, 0.0, 0.0, 0.0]}, "relaxation_volume_Å3": {"r²SCAN": 16.3, "HSE06": 15.8, "PBEsol": 16.0}, "relaxation_volume_with_the_Fermi_level_at_the_conduction_band_Å3": {"r²SCAN": 17.9, "HSE06": 17.5, "PBEsol": 17.6}}, "saddle": {"charge": 2, "net_spin_μB": 0, "structure_in_r²SCAN": {"point_group_within_0.04_Å": "32", "in_words": "One Zn lies between the sites, with 6 C at 1.76 Å. The host's other largest moves are C by 0.32 Å, C by 0.32 Å, C by 0.32 Å and C by 0.32 Å.", "nearest_atoms_Å": ["Zn 0.00 0.00 0.00", "C -0.41 -1.60 -0.62", "C 1.60 0.62 -0.41", "C 0.41 -0.62 -1.60", "C -0.62 0.41 1.60", "C -1.60 -0.41 0.62", "C 0.62 1.60 0.41"]}, "Bader_charges_and_volumes_in_r²SCAN": "Zn +1.17 e and 5.7 Å³", "elastic_dipole_eV": {"r²SCAN": [49.5, 49.5, 49.5, 11.1, -11.1, 11.1], "HSE06": [49.8, 49.8, 49.8, 11.4, -11.4, 11.4], "PBEsol": [48.7, 48.7, 48.7, 10.7, -10.7, 10.7]}, "relaxation_volume_Å3": {"r²SCAN": 17.6, "HSE06": 16.9, "PBEsol": 17.3}, "relaxation_volume_with_the_Fermi_level_at_the_conduction_band_Å3": {"r²SCAN": 19.2, "HSE06": 18.7, "PBEsol": 18.9}}, "hop": {"largest_moves_between_its_ends": "Zn by (-0.9, 0.9, -0.9) Å", "barrier_eV": {"r²SCAN": 0.66, "HSE06": 0.92, "PBEsol": 0.62}, "migration_dipole_eV": {"r²SCAN": [3.6, 3.6, 3.6, 11.1, -11.1, 11.1], "HSE06": [3.3, 3.3, 3.3, 11.4, -11.4, 11.4], "PBEsol": [3.7, 3.7, 3.7, 10.7, -10.7, 10.7]}, "migration_volume_Å3": {"r²SCAN": 1.3, "HSE06": 1.1, "PBEsol": 1.3}, "slopes_of_the_barrier": {"meV_per_%_of_biaxial_strain": {"(0 0 1), (0 1 0), (1 0 0)": {"r²SCAN": -65, "HSE06": -58, "PBEsol": -64}}, "meV_per_%_of_strain_under_uniaxial_stress": {"[1 1 0], [1 0 -1], [0 1 1]": {"r²SCAN": -145, "HSE06": -144, "PBEsol": -140}, "[1 -1 0], [1 0 1], [0 1 -1]": {"r²SCAN": 81, "HSE06": 86, "PBEsol": 77}}}, "classical_rates_with_an_assumed_prefactor_of_1e13_per_s": {"at_400_°C": {"log10_of_hops_per_s": {"r²SCAN": 8.0, "HSE06": 6.1, "PBEsol": 8.3}, "factor_at_1_GPa_of_pressure": {"r²SCAN": 0.87, "HSE06": 0.89, "PBEsol": 0.87}, "range_of_the_methods_in_decades": 2.2}, "at_1000_°C": {"log10_of_hops_per_s": {"r²SCAN": 10.4, "HSE06": 9.4, "PBEsol": 10.5}, "factor_at_1_GPa_of_pressure": {"r²SCAN": 0.93, "HSE06": 0.94, "PBEsol": 0.93}, "range_of_the_methods_in_decades": 1.2}}}, "agreement_of_the_methods": "Each of the defect's volumes and slopes has 3 methods. Of the 8 that aren't close to zero, they agree on every sign, and their range is a median 3% of the largest size.", "series_in_r²SCAN": {"hydrostatic_pressure": {"volume_change_%": [-1.5, 0.0, 1.5], "pressure_GPa": [6.97, 0.0, -6.56], "lowest_form": {"mean_distance_from_Zn_to_its_10_nearest_C_Å": [1.851, 1.861, 1.87]}, "saddle": {"mean_distance_from_Zn_to_its_6_nearest_C_Å": [1.754, 1.763, 1.772]}, "barrier_eV": [0.718, 0.664, 0.609]}, "biaxial_strain_on_(0 0 1)_unless_another_is_named": {"strain_%": [-2.0, -1.0, 0.0, 1.0, 2.0], "stress_GPa": [-26.07, -12.54, 0.0, 11.62, 22.38], "volume_change_per_unit_strain": 1.78, "lowest_form": {"mean_distance_from_Zn_to_its_10_nearest_C_Å": [1.839, 1.85, 1.861, 1.872, 1.884]}, "saddle": {"mean_distance_from_Zn_to_its_6_nearest_C_Å": [1.742, 1.752, 1.763, 1.774, 1.786]}, "barrier_eV": [0.782, 0.726, 0.664, 0.597, 0.526]}, "uniaxial_stress_along_[1 1 0]_unless_another_is_named": {"strain_%": [-1.0, 0.0, 1.0], "stress_GPa": [-12.3, 0.0, 11.54], "volume_change_per_unit_strain": 0.88, "lowest_form": {"mean_distance_from_Zn_to_its_10_nearest_C_Å": [1.857, 1.861, 1.868]}, "saddle": {"direction": ["[1 -1 0]", null, "[1 1 0]"], "mean_distance_from_Zn_to_its_6_nearest_C_Å": [1.76, 1.763, 1.771]}, "barrier_eV": [0.564, 0.664, 0.503]}}, "run_times": ["r²SCAN relaxation and search for lower states of the perfect supercell, in the DFT code (256 atoms): 114 s on 8 vCPUs (AMD EPYC).", "r²SCAN relaxation and search for lower states, in the DFT code (257 atoms): 181 s on 8 vCPUs (AMD EPYC).", "r²SCAN relaxations and searches for lower states under strain of the perfect supercell, in the DFT code, 4 runs (256 atoms): 117 to 201 s each on 8 vCPUs (AMD EPYC).", "r²SCAN relaxations and searches for lower states under strain, in the DFT code (257 atoms): 767 s on 8 vCPUs (AMD EPYC).", "r²SCAN saddle search and search for lower states, in the DFT code (257 atoms): 672 s on 8 vCPUs (AMD EPYC).", "r²SCAN saddle searches and searches for lower states under strain, in the DFT code (257 atoms): 787 s on 8 vCPUs (AMD EPYC).", "HSE06 relaxation and search for lower states of the perfect supercell, in the DFT code (256 atoms): 571 s on 8 vCPUs (AMD EPYC).", "HSE06 relaxation and search for lower states, in the DFT code (257 atoms): 26 s on one H200.", "HSE06 saddle search and search for lower states, in the DFT code (257 atoms): 21 s on one H200.", "PBEsol relaxation and search for lower states of the perfect supercell, in the DFT code (256 atoms): 39 s on 8 vCPUs (AMD EPYC).", "PBEsol relaxation and search for lower states, in the DFT code (257 atoms): 94 s on 8 vCPUs (AMD EPYC).", "PBEsol saddle search and search for lower states, in the DFT code (257 atoms): 61 s on 8 vCPUs (AMD EPYC)."]}